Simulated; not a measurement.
{"formula": "TlAsF6", "space_group": "R-3", "property": "electric field gradients and quadrupole couplings", "method": {"name": "r²SCAN", "program": "dft", "known_error": "In our tests on 74 crystals, 83 quadrupole couplings of various elements lay typically 10% from the measured ones, and within 25% four times in five, though small ones can be far off."}, "notes": ["The gradients are for atoms at rest. Vzz is the tensor's principal value of largest size. A coupling is the size of eQVzz/h, for the isotope's tabulated quadrupole moment Q (Stone, IAEA, INDC(NDS)-0833, 2021).", "Spin–orbit coupling is left out, which can move the gradients at and beside Tl. In our tests it moved some heavy elements' by next to nothing, and Bi's in Bi₂Se₃ by over half.", "We haven't compared a gradient at Tl with measurement, so the known error doesn't cover it.", "The remaining notes are on the crystal's structure and ground state.", "Without spin–orbit coupling, the gap in r²SCAN of a halide of Tl or Pb is typically about 10% too narrow.", "With spin–orbit coupling a gap in r²SCAN is usually too narrow, so it needn't be nearer the real one than the gap without."], "values": {"sites": {"Tl": {"Vzz_1e21_V_per_m2": 0.62, "asymmetry": 0.0}, "As": {"Vzz_1e21_V_per_m2": -0.37, "asymmetry": 0.0, "Vzz_axis": "along c", "isotope": "75As", "quadrupole_coupling_size_MHz": 2.81, "highest_NQR_line_MHz": 1.4}, "F": {"Vzz_1e21_V_per_m2": 19.6, "asymmetry": 0.08}}}, "structure": {"cell": {"a": 7.471, "c": 7.524}, "sites": [["Tl", "3a", 0, 0, 0], ["As", "3b", 0, 0, 0.5], ["F", "18f", 0.0585, 0.2118, 0.635]], "relaxed_in": "r²SCAN", "starting_structure": "a calculated one from the Materials Project"}, "ground_state": {"method": "r²SCAN", "program": "dft", "energy_above_hull_meV_per_atom": 0, "magnetic_order": "none"}, "notes_on_the_results": {"notes": ["By Löwdin's projections, As's p orbital along the axis of Vzz holds 0.57 electrons, and the two across it 0.56 each on average. These counts move charge from anions to cations, so they compare only between sites with like neighbours, and to about 0.03 electron. In our tests an imbalance of under 0.2 electron followed the gradient poorly."]}, "run_times": {"this_property": ["r²SCAN single point with electric field gradients (8 atoms, 320 k-points): 7 s on 4 vCPUs (AMD EPYC).", "r²SCAN single point (8 atoms, 320 k-points): 9 s on 4 vCPUs (AMD EPYC).", "Together these used 64 vCPU-seconds."]}}